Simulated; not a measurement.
{"formula": "Au2AgGa", "space_group": "P4/mmm", "property": "Bader charges", "method": {"name": "r²SCAN, with Bader's analysis of the density", "program": "our DFT code", "known_error": "In our tests on over 100 crystals, our DFT code's and VASP's mean charges of an element differed by 0.01 e in the median, and by about 0.3 e at most, in perchlorates, where our DFT code's match a calculation with all the electrons."}, "notes": ["A Bader charge is not an oxidation state: in a salt it's usually smaller, and in an alloy it also counts how the atoms share the space.", "Our own script averages the atoms' charges, and gives any maximum of the density on a bond between two like atoms of a non-metal or metalloid to those atoms.", "Electrons between the atoms, as in an electride, count as an atom's unless the density has a maximum there.", "The values leave out spin–orbit coupling."], "values": {"mean_charges_e": {"Au": -0.43, "Ag": 0.24, "Ga": 0.63}, "mean_basin_volumes_Å3": {"Au": 19.8, "Ag": 15.3, "Ga": 13.5}}, "structure": {"cell": {"a": 4.5, "c": 3.376}, "sites": [["Au", "2e", 0, 0.5, 0.5], ["Ag", "1a", 0, 0, 0], ["Ga", "1c", 0.5, 0.5, 0]], "relaxed_in": "r²SCAN", "starting_structure": "a calculated one from the Alexandria database"}, "ground_state": {"method": "r²SCAN", "program": "our DFT code", "energy_above_hull_meV_per_atom": 86, "magnetic_order": "none"}, "run_times": {"this_property": ["Our DFT code, r²SCAN single point with Bader charges (4 atoms, 3,042 k-points): 20 s on 4 vCPUs (Intel Xeon)."]}}